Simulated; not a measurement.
{"formula": "KTi2F7", "space_group": "P2/m", "property": "surface energy and band edges", "of": {"face": "(1 0 0)", "termination": "half a plane of K, with F at 0.18 Å beneath it as cut"}, "method": {"name": "r²SCAN+U (U = 1.4 eV on Ti) on a slab", "program": "dft"}, "notes": ["The cut leaves half of one plane on each side, and a face that ends in a whole plane can have very different values.", "The cut breaks 20.2 K–F (2.76 to 3.11 Å) and 8.1 Ti–F (2.00 Å) bonds per nm², for the two new faces together.", "In the slab, the orbitals that have a U started from the crystal's own filling. The free atoms were slightly shaken. The outer ions' other fillings weren't searched, and one may lie lower.", "The slab is bare and stoichiometric. A learned potential (PET-OMat) chose its cut and starting positions, from which r²SCAN+U relaxed it.", "The remaining notes are on the crystal's structure and ground state.", "In our tests on five chlorides and bromides, the gap in r²SCAN with a U was up to 1.5 eV too narrow. We have tested no fluoride, whose gap may be several eV too narrow.", "r²SCAN+U can choose the wrong magnetic order, or give one to a crystal that really has none.", "A U can give moments to a compound with one d electron that really has none, as it does the metal SrVO₃, and VO₂, whose ions really pair.", "With a U, an order of the d orbitals can distort a crystal far more than it really does."], "caution": "Some of these results are doubtful; see the notes after them.", "values": {"surface_energy_J_per_m2": null, "ionisation_energy_eV": null, "electron_affinity_eV": null}, "structure": {"cell": {"a": 6.02, "b": 4.002, "c": 6.183, "beta": 116.64}, "sites": [["K", "1a", 0, 0, 0], ["Ti", "2n", 0.3085, 0.5, 0.6955], ["F", "1h", 0.5, 0.5, 0.5], ["F", "2m", 0.2975, 0, 0.6996], ["F", "2n", 0.0339, 0.5, 0.3296], ["F", "2n", 0.3374, 0.5, 0.0549]], "relaxed_in": "r²SCAN+U (U = 1.4 eV on Ti)", "starting_structure": "a calculated one from the Materials Project", "slab": {"atoms": 40, "thickness_A": 10.8, "surface_cell": {"a": 7.37, "b": 7.37, "gamma": 65.8}}}, "ground_state": {"method": "r²SCAN+U", "program": "dft", "energy_above_hull_meV_per_atom": 3, "magnetic_order": "antiferromagnetic"}, "notes_on_the_results": {"notes": ["The slab, or the cell that it's set against, may not have kept the crystal's state of spins and orbitals. So its figures are unreliable, and none is given as a value.", "The remaining notes are on the crystal's structure and ground state.", "The crystal's relaxation began in space group Cmmm with 10 atoms in the primitive cell, and didn't keep that symmetry."], "on_the_method": {"known_error": "None applies, since it gives no value."}}, "run_times": {"this_property": ["The learned potential PET-OMat, first guess at the structure, which DFT may not use (20 atoms): 9 s on 4 vCPUs (Intel Xeon).", "The learned potential PET-OMat, screening and relaxations of candidate slabs, 4 runs: from 90 s (at most 96 atoms, 1 face) to 7.5 min (at most 96 atoms, 10 faces) on 16 vCPUs, summing to 17 min.", "r²SCAN+U relaxation in a fixed cell, 6 runs (spin-polarised): from 38 s (20 atoms, 45 k-points, 7 steps) to 4.4 min (80 atoms, 4 k-points, cell with vacuum, 13 steps) on 16 vCPUs (AMD EPYC), summing to 12 min.", "r²SCAN+U single point, 5 runs (spin-polarised): from 10 s (20 atoms, 60 k-points) to 65 s (80 atoms, 6 k-points, cell with vacuum) on 16 vCPUs (AMD EPYC), summing to 2.8 min.", "r²SCAN+U single point, 2 runs (20 atoms, spin-polarised): 23 s (45 k-points) and 25 s (48 k-points) on 4 vCPUs.", "r²SCAN+U single point with band energies (20 atoms, 30 k-points, bands at 1 k-point, spin-polarised): 20 s on 4 vCPUs (Intel Xeon).", "HSE06 single point with band energies (20 atoms, 30 k-points, bands at 3 k-points, spin-polarised): 38 s on 16 vCPUs (AMD EPYC).", "Together these used 8.7 vCPU-hours.", "These runs were for 3 cuts of its faces together."]}}